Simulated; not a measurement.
{"formula": "Pd2As2O7", "space_group": "C2/c", "property": "band gap under pressure", "method": {"name": "r²SCAN, from cells of slightly less and more volume with the shape and atoms relaxed, at 0 K", "program": "dft", "known_error": "In our tests of r²SCAN on nine mostly stiff crystals without moments, the gap's dE/d ln V was on average 1.0 eV from the measured one and its dE/dP 7 meV per GPa, though a soft crystal's error per GPa can be many times that."}, "notes": ["The remaining notes are on the crystal's structure and ground state.", "In our tests on compounds of Rh, Ir, Pd, Pt or Au with oxygen or a halogen, the gap in r²SCAN was typically 30 to 50% narrower than HSE06's, which may itself be too wide."], "values": {"gap_slope_with_pressure_meV_per_GPa": 39.8, "gap_slope_with_log_volume_eV": -1.94, "least_direct_gap_slope_with_log_volume_eV": -1.85, "hydrostatic_bulk_modulus_GPa": 48.7}, "structure": {"cell": {"a": 13.492, "b": 5.304, "c": 8.381, "beta": 97.05}, "sites": [["Pd", "4a", 0, 0, 0], ["Pd", "4c", 0.25, 0.25, 0], ["As", "8f", 0.1136, 0.3854, 0.266], ["O", "4e", 0, 0.5507, 0.25], ["O", "8f", 0.1101, 0.2593, 0.0751], ["O", "8f", 0.1147, 0.1767, 0.4152], ["O", "8f", 0.2016, 0.394, 0.7838]], "relaxed_in": "r²SCAN", "starting_structure": "a guess, made by putting other elements into another crystal's structure, and relaxing or resizing it with learned potentials"}, "ground_state": {"method": "r²SCAN", "program": "dft", "energy_above_hull_meV_per_atom": 52, "band_gap_eV": 1.16, "magnetic_order": "none"}, "notes_on_the_results": {"notes": ["With 2% less and more volume (steps of 0.02 in ln V), and the shape and atoms relaxed, the pressure changes by +1.01 and −0.94 GPa, which is a bulk modulus of 48.7 GPa. Each 1% of volume changes a by 0.07%, b by 0.91% and c by 0.07%, and the angles too.", "The r²SCAN gap changes by +37 meV when squeezed and by −40 meV when stretched, so dE/d ln V is −1.94 eV and dE/dP is 39.8 meV per GPa.", "The least direct gap changes by +36 meV when squeezed and by −38 meV when stretched, so its dE/d ln V is −1.85 eV and its dE/dP is 38.0 meV per GPa."]}, "run_times": {"this_property": ["r²SCAN relaxation in a fixed cell, 9 runs (22 atoms, 162 k-points): from 18 s (2 steps) to 51 s (6 steps) on 16 vCPUs (AMD EPYC), summing to 5.0 min.", "r²SCAN single point with band energies, 3 runs (22 atoms, 36 k-points, bands at 55 k-points): 11 to 12 s each on 16 vCPUs (AMD EPYC), summing to 35 s.", "Together these used 90 vCPU-minutes."]}}